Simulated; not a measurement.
{"formula": "CdZnSe2", "space_group": "R3m", "property": "orbital make-up of the electronic states", "method": {"name": "r²SCAN+rVV10, with Löwdin's projections of the states", "program": "our DFT code", "known_error": "In our tests on 61 crystals, our DFT code and VASP agreed within 0.05 eV on a centre and 1 point on a share nine times in ten, but another choice of orbitals often changes a share by 10 to 60% of itself, and typically moves a centre by 0.1 eV, or by 0.3 for an early metal's d and 0.7 for a metal's p."}, "notes": ["Our DFT code projects the states on free atoms' orbitals, made orthogonal by Löwdin's method, and our own script averages over energy, so counts and shares are approximate.", "A shell's centre is the mean energy of the middle 80% of its filled states, over all its element's atoms, and its marks are the means around their 10% and 90% points. Its count includes its share of the bonds, so a formally empty shell has one too.", "In our tests against measurement (in arXiv:1505.05245 and arXiv:2007.11150), r²SCAN put the d states of Zn and Cd 1.6 to 3.2 eV too high.", "Energies are from the valence-band top, and states are counted down to −17 eV. A shell may have gaps between its marks, so its centre is a mean and needn't be a level. Weight in a distant band can pull a mark far out, and the centre too.", "The shares of the highest filled and the lowest empty state are means over any states that are degenerate with them. Those within 0.3 eV can differ, since a flatter band nearby can outweigh that state.", "These states are calculated without spin–orbit coupling, which would split Se 4p.", "The remaining notes are on the crystal's structure and ground state.", "The gap in r²SCAN+rVV10 is typically 20 to 30% too narrow, by our tests."], "caution": "Some of these results are doubtful; see the notes after them.", "structure": {"cell": {"a": 4.135, "c": 20.51}, "sites": [["Cd", "3a", 0, 0, 0], ["Zn", "3a", 0, 0, 0.4974], ["Se", "3a", 0, 0, 0.1282], ["Se", "3a", 0, 0, 0.6161]], "relaxed_in": "r²SCAN+rVV10", "starting_structure": "a calculated one from the Materials Project"}, "values": {"filled_shells": {"Cd 4d": {"electrons_per_atom": 10.0, "centre_eV": -7.98, "lower_mark_eV": -8.2, "upper_mark_eV": -7.6}, "Zn 3d": {"electrons_per_atom": 10.0, "centre_eV": -6.49, "lower_mark_eV": -6.7, "upper_mark_eV": -6.2}, "Se 4p": {"electrons_per_atom": 5.2, "centre_eV": -2.35, "lower_mark_eV": -5.1, "upper_mark_eV": -0.8}}, "shares_within_0.3_eV_of_the_valence_band_top_percent": {"Se 4p": 92, "Cd 4d": 4, "Zn 3d": 2, "the rest": 2}, "shares_within_0.3_eV_of_the_conduction_band_bottom_percent": {"Se 4p": 9, "the rest": 90}, "shares_of_the_highest_filled_state_percent": {"Se 4p": 92, "Cd 4d": 4, "Zn 3d": 2, "the rest": 1}, "shares_of_the_lowest_empty_state_percent": {"the rest": 100}}, "ground_state": {"method": "r²SCAN+rVV10", "program": "our DFT code", "energy_above_hull_meV_per_atom": 27, "magnetic_order": "none"}, "notes_on_the_results": {"notes": ["The rest of the states lies in shells that aren't named, such as most elements' outer s, or in no orbital, as between the atoms. At the conduction-band bottom it is so large that the named shells are a poor description. Most metals' empty p shells aren't projected on, so their neighbours' counts and shares take in part of that weight.", "The remaining notes are on the crystal's structure and ground state.", "Another structure of this formula, one built by analogy in space group I-42d, lies 23 meV per atom below the crystal."]}, "run_times": {"this_property": ["Our DFT code, r²SCAN+rVV10 single point with density of states (4 atoms, 7×7×7 k-mesh, 16×16×16 k-mesh for the density of states): 15 s on 16 vCPUs (AMD EPYC)."]}}